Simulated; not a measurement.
{"formula": "C2H12ClNNa2O8P2", "space_group": "P2_1/m", "property": "band gap under pressure", "method": {"name": "r²SCAN+rVV10, from cells of slightly less and more volume with the shape and atoms relaxed, at 0 K", "program": "dft", "known_error": "In our tests of r²SCAN on nine mostly stiff crystals without moments, the gap's dE/d ln V was on average 1.0 eV from the measured one and its dE/dP 7 meV per GPa, though a soft crystal's error per GPa can be many times that."}, "notes": ["Its molecules, chains or layers are only weakly bound to one another, so the modulus, and any slope per GPa, is rough.", "The remaining notes are on the crystal's structure and ground state.", "The gap in r²SCAN+rVV10 is typically 20 to 30% too narrow, by our tests."], "structure": {"cell": {"a": 5.454, "b": 10.269, "c": 10.202, "beta": 104.71}, "sites": [["Na", "2a", 0, 0, 0], ["Na", "2e", 0.3293, 0.25, 0.9916], ["C", "2e", 0.2373, 0.25, 0.3669], ["C", "2e", 0.2625, 0.25, 0.52], ["P", "4f", 0.3741, 0.0987, 0.317], ["O", "4f", 0.2025, 0.5102, 0.3581], ["O", "4f", 0.2434, 0.0636, 0.8537], ["O", "4f", 0.3381, 0.0953, 0.1665], ["O", "4f", 0.3546, 0.5885, 0.5992], ["N", "2e", 0.9602, 0.25, 0.296], ["H", "2e", 0.4614, 0.25, 0.5759], ["H", "2e", 0.9253, 0.25, 0.1903], ["H", "4f", 0.1308, 0.6707, 0.6736], ["H", "4f", 0.1241, 0.0577, 0.7655], ["H", "4f", 0.1722, 0.1638, 0.5494], ["H", "4f", 0.265, 0.5429, 0.4558], ["H", "4f", 0.3933, 0.0144, 0.8476], ["Cl", "2e", 0.8106, 0.25, 0.9749]], "relaxed_in": "r²SCAN+rVV10", "starting_structure": "a measured one from the Crystallography Open Database"}, "values": {"gap_slope_with_pressure_meV_per_GPa": 91.8, "gap_slope_with_log_volume_eV": -2.71, "least_direct_gap_slope_with_log_volume_eV": -2.71, "hydrostatic_bulk_modulus_GPa": 29.5}, "ground_state": {"method": "r²SCAN+rVV10", "program": "dft", "energy_above_hull_meV_per_atom": 76, "band_gap_eV": 5.99, "magnetic_order": "none"}, "notes_on_the_results": {"notes": ["With 2% less and more volume (steps of 0.02 in ln V), and the shape and atoms relaxed, the pressure changes by +0.62 and −0.56 GPa, which is a bulk modulus of 29.5 GPa. Each 1% of volume changes a by 0.26%, b by 0.53% and c by 0.20%, and the angles too.", "The r²SCAN+rVV10 gap changes by +54 meV when squeezed and by −55 meV when stretched, so dE/d ln V is −2.71 eV and dE/dP is 91.8 meV per GPa.", "The gap stays direct, so the least direct gap has nearly the same slope."]}, "run_times": {"this_property": ["r²SCAN+rVV10 relaxation in a fixed cell, 7 runs (56 atoms, 72 k-points): from 20 s (1 step) to 2.4 min (8 steps) on 16 vCPUs (AMD EPYC), summing to 6.5 min.", "r²SCAN+rVV10 single point with band energies, 3 runs (56 atoms, 20 k-points, bands at 72 k-points): 22 to 29 s each on 16 vCPUs (AMD EPYC), summing to 74 s.", "Together these used 2.1 vCPU-hours."]}}